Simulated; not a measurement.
{"formula": "Tl2PrPmS4", "space_group": "P2/m", "property": "effective masses", "method": {"name": "r²SCAN+rVV10 without spin–orbit coupling or phonons, as the bare bands' conductivity masses, averaged over each edge's carriers at 300 K", "program": "Our DFT code and BoltzTraP2 26.3.1", "known_error": "We have no test with 4f electrons in the core, and in our tests against HSE06 with spin–orbit coupling, r²SCAN's mean masses were 8% off for the electrons of 12 semiconductors and 13% off for the holes of nine, which were mostly too light."}, "notes": ["A carrier's mass is the harmonic mean over directions.", "The distance to the next band is the least at one k-point, among the states within 0.1 eV of the edge.", "Real 4f levels, which are left out, can lie within the gap, and then take the place of a band edge.", "Coordinates of k are in the reciprocal axes of the conventional cell.", "The remaining notes are on the crystal's structure and ground state.", "Pr and Pm are calculated as trivalent, with their 4f electrons held in the core, so those moments and levels are left out. Their PAW files are pslibrary's, regenerated with an added f projector that was set by agreement with VASP.", "The gap in r²SCAN+rVV10 is typically 20 to 30% too narrow, by our tests.", "The ground state's values with spin–orbit coupling are our DFT code's without it, plus the changes that VASP finds in r²SCAN, since our DFT code can't add it with our PAW files that hold 4f electrons in the core."], "values": {"electron_mass_mₑ": 0.94, "electron_masses_by_direction_mₑ": {"along a": 0.61, "along b": 0.73, "normal to the ab plane": 5.2}, "electron_density_of_states_mass_mₑ": 1.5, "effective_density_of_conduction_states_at_300_K_per_cm3": 4.5e+19, "conduction_bottom_at": "zone-boundary point k = (0.5, 0.5, −0.5)", "distance_to_the_next_conduction_band_eV": 0.04, "hole_mass_mₑ": 0.36, "hole_masses_by_direction_mₑ": {"normal to the ab plane": 0.23, "along b": 0.5, "along a": 0.5}, "hole_density_of_states_mass_mₑ": 0.37, "effective_density_of_valence_states_at_300_K_per_cm3": 5.6e+18, "valence_top_at": "zone-boundary point k = (0, 0, 0.5)", "distance_to_the_next_valence_band_eV": 0.61}, "structure": {"cell": {"a": 7.184, "b": 4.147, "c": 7.805, "beta": 107.86}, "sites": [["Tl", "1a", 0, 0, 0], ["Tl", "1e", 0.5, 0.5, 0], ["Pr", "1f", 0, 0.5, 0.5], ["Pm", "1g", 0.5, 0, 0.5], ["S", "2m", 0.2398, 0, 0.7084], ["S", "2n", 0.268, 0.5, 0.2932]], "relaxed_in": "r²SCAN+rVV10", "starting_structure": "a calculated one from the Alexandria database"}, "ground_state": {"method": "r²SCAN+rVV10", "program": "our DFT code", "energy_above_hull_meV_per_atom": 1, "magnetic_order_without_4f_moments": "none"}, "run_times": {"this_property": ["Our DFT code, r²SCAN+rVV10 single point with band energies, 5 runs (8 atoms, 48 k-points): from 7 s (bands at 75 k-points) to 15 s (bands at 320 k-points) on 16 vCPUs (Intel Xeon), summing to 49 s.", "BoltzTraP2, band interpolation and Boltzmann transport (8 atoms, 4 bands, 574 irreducible k-points): 6 s on 4 vCPUs (AMD EPYC).", "Together these used 13 vCPU-minutes."]}}